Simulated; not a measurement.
{"formula": "TiNi4Zn", "space_group": "F-43m", "property": "optical response and colour of a metal", "method": {"name": "r²SCAN", "program": "dft", "known_error": "In our tests on 21 metals, its reflectance near 633 nm missed the measured one by 4 percentage points in the median, but by 19 to 28 in copper, TiN and AuAl₂, and in an earlier test by 38 in VN."}, "notes": ["The spectrum is that of independent particles, without local fields or spin–orbit coupling. The free electrons' damping isn't calculated, but taken as 0.1 eV. The transitions between bands are smeared by 0.1 eV, and their lifetimes, which would smooth peaks and dips, are left out.", "A reflectance is a flat surface's at normal incidence, and the colour is that of its mirror reflection in daylight. They and ε are means over polarisations. The film is free-standing and has that mean ε, and the sunlight is AM1.5G. The sphere is far smaller than the wavelength, and a value for a range is a mean over photon energy. The dip is the lowest clear local minimum from 390 to 750 nm, and its place is only rough.", "The lowest plasmon is taken as the first energy at which ε₁ rises through zero with an ε₂ under 2, or under 5 if that zero is sharp. The strongest peak of energy loss can lie far higher. Over 8 eV ε₁ often grazes zero, so the plasmon can be many eV wide, and another zero could have counted. Its energy hasn't been tested against measurement."], "values": {"unscreened_plasma_energy_of_free_electrons_eV": 3.0, "lowest_plasmon_eV": 12.61, "interband_onset_eV": null, "reflectance_percent": {"450 nm": 61, "550 nm": 60, "633 nm": 57, "650 nm": 59}, "permittivity_at_633_nm": {"ε1": -3.4, "ε2": 21}, "dip_in_reflectance": {"wavelength_nm": 620, "reflectance_percent": 57}, "interband_ε2": {"0.5 eV": 168, "0.75 eV": 65, "1 eV": 44, "1.25 eV": 54, "1.5 eV": 38, "2 eV": 21, "3 eV": 12, "5 eV": 7.9}, "plasmonic_quality_−ε1/ε2_at_633_nm": 0.17, "colour_CIELAB": {"L*": 82, "a*": -3, "b*": -1, "C*": 3}, "sunlight_absorbed_by_an_opaque_piece_percent": 34, "daylight_through_a_10_nm_film_percent": 18, "absorption_of_a_small_sphere_in_water_um2_per_um3": {"400 to 700 nm": 14, "700 to 1350 nm": 3.5}, "mean_interband_ε2_from_800_to_2500_nm": 65}, "structure": {"cell": {"a": 6.576}, "sites": [["Ti", "4a", 0, 0, 0], ["Ni", "16e", 0.6246, 0.6246, 0.6246], ["Zn", "4c", 0.25, 0.25, 0.25]], "relaxed_in": "r²SCAN", "starting_structure": "a calculated one from the Alexandria database"}, "ground_state": {"method": "r²SCAN", "program": "dft", "energy_above_hull_meV_per_atom": 101, "magnetic_order": "none"}, "notes_on_the_results": {"notes": ["The mean ε₁ first rises through zero at 0.23 eV, but with an ε₂ of 180 that is too damped to count as a plasmon. The lowest zero that is sharp, or has little loss, is the plasmon at 12.61 eV.", "Up to 8 eV, the mean ε₂ of the transitions between bands has local peaks of 170 at 0.5 eV and 14 at 4.4 eV. It is already over 1 at 0.3 eV, the lowest energy that is looked at, so no onset is given. A clear window, in which it stays under 1 just above the plasmon, is looked for only where the plasmon lies under 5 eV.", "Between 0.5 and 5 eV, a small sphere of it in water absorbs with its most prominent peak at 3.80 eV, where its cross-section for each volume is 41 μm² per μm³ and ε is −2.1 + 9.8i. By 5 eV that cross-section has risen further, to 65. The sphere's plasmon needs ε₁ near −3.5 and a small ε₂."]}, "run_times": {"this_property": ["r²SCAN single point with independent-particle optics (6 atoms, 1,024 k-points, 98 bands, k·p interpolation between the k-points): 25 s on 4 vCPUs (AMD EPYC)."]}}